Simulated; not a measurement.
{"formula": "Ta4Ru5Ge", "space_group": "P4/mmm", "property": "plasma frequency and Fermi velocity", "method": {"name": "r²SCAN", "program": "The DFT code and BoltzTraP2 26.3.1", "known_error": "In our tests on 28 metals, its plasma frequencies missed the measured ones by 13% in the median and were mostly too high, most of all in the magnets Fe and FeSn, at 1.7 and 2.6 times the measured."}, "notes": ["BoltzTraP2 interpolated the bands from 2189 irreducible k-points. The sums over the Fermi surface are at 300 K, without spin–orbit coupling. The plasma frequency is Drude's, unscreened. All electrons are taken to have one mean free path λ, which isn't calculated. Correlations that make electrons heavier are left out."], "values": {"plasma_frequency_eV": 4.61, "rms_fermi_velocity_1e5_m_per_s": 4.26, "resistivity_times_mean_free_path_1e-16_ohm_m2": 11.2, "lowest_plasma_frequency_eV": 2.53, "highest_plasma_frequency_eV": 5.35, "resistivity_times_mean_free_path_along_best_axis_1e-16_ohm_m2": 8.58, "resistivity_times_mean_free_path_along_worst_axis_1e-16_ohm_m2": 28.2}, "structure": {"cell": {"a": 3.042, "c": 16.524}, "sites": [["Ta", "2g", 0, 0, 0.1037], ["Ta", "2g", 0, 0, 0.3076], ["Ru", "1c", 0.5, 0.5, 0], ["Ru", "2h", 0.5, 0.5, 0.2106], ["Ru", "2h", 0.5, 0.5, 0.4106], ["Ge", "1b", 0, 0, 0.5]], "relaxed_in": "r²SCAN", "starting_structure": "a calculated one from the Alexandria database"}, "ground_state": {"method": "r²SCAN", "program": "dft", "energy_above_hull_meV_per_atom": 93, "magnetic_order": "none"}, "notes_on_the_results": {"notes": ["The plasma frequency is 5.35 eV in the ab plane and 2.53 along c, with a root mean square of 4.61. On their own k-mesh, these sums have 0.68 states per eV and atom at the Fermi level.", "The resistivity times λ is 8.58 × 10⁻¹⁶ Ω m² in the ab plane and 28.2 along c, with a harmonic mean of 11.2."]}, "run_times": {"this_property": ["r²SCAN single point with band energies (10 atoms, 324 k-points, bands at 63 k-points): 9 s on 4 vCPUs (AMD EPYC).", "r²SCAN single point with band energies, 9 runs (10 atoms, 324 k-points): from 11 s (bands at 320 k-points) to 59 s (bands at 1,094 k-points) on 16 vCPUs, summing to 3.6 min.", "BoltzTraP2, band interpolation and Boltzmann transport, 5 runs (10 atoms): from 7 s (12 bands, 63 irreducible k-points) to 59 s (14 bands, 2,189 irreducible k-points) on 4 vCPUs (AMD EPYC), summing to 95 s.", "Together these used 65 vCPU-minutes."]}}